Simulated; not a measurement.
{"formula": "Y", "space_group": "R-3m", "property": "relaxed structure and formation energy", "method": {"name": "r²SCAN", "program": "dft", "known_error": "On elements in our tests, it missed measured volumes by 1.5% on average. Its competing phases and elements may have used any of our builds. Put on one zero, their energies agreed within 0.13 meV per atom in nine of ten, but about one magnetic run in fifty ended in another state."}, "notes": ["A learned potential took the relaxation's first steps, and DFT finished it. No distortion of lower symmetry was looked for, except any that an order of spins or orbitals brings, so the crystal may be unstable against one.", "The hull is built from a list of measured and predicted phases of these elements, in the same method. Most of those were relaxed by a learned potential and then loosely by DFT, which in a few left the potential's cell as it was.", "In our tests the cohesive energies of 22 transition metals missed by 0.4 eV per atom on average, and a compound carries its elements' errors in proportion.", "The states at the Fermi level are averaged over about 0.1 eV.", "A label such as Y1 counts that element's sites, in the structure's order.", "The relaxed crystal is itself among the listed phases, one from the Materials Project.", "r²SCAN can give a metal moments that are too large, or that the real one lacks, and can choose the wrong order."], "values": {"formation_energy_eV_per_atom": 0.004, "energy_above_hull_meV_per_atom": 4, "cohesive_energy_eV_per_atom": 4.12, "band_gap_eV": 0.0, "states_at_fermi_level_per_eV_per_atom": 0.78, "unenhanced_sommerfeld_coefficient_mJ_per_K2_per_mol_of_atoms": 1.83, "density_g_per_cm3": 4.41, "volume_Å3_per_atom": 33.46, "magnetic_order": "antiferromagnetic", "kind_of_order_is_decided_in_this_method": true, "net_moment_μB_per_formula_unit": 0.0, "dimensions_of_bonding": 3, "is_polar": false, "nearest_neighbours_Å": {"Y–Y": 3.59}, "neighbours": {"Y1": "12 Y (6 at 3.59 and 6 at 3.64 Å) [cuboctahedron]", "Y2": "12 Y (3 at 3.59, 3 at 3.61 and 6 at 3.64 Å) [anticuboctahedron]"}}, "measured": ["Measured on Y (P63/mmc): Sommerfeld coefficient 8.5 mJ/(K²·mol of atoms) (low-temperature heat capacity).", "Measured on Y (P63/mmc): Sommerfeld coefficient 8.2 mJ/(K² mol of atoms) (below 4 K, by heat capacity, on metal refined by electrotransport).", "Measured on Y (α, P63/mmc): Sommerfeld coefficient 7.878 mJ/(K²·mol of atoms).", "Measured on Y (α, P63/mmc): band gap 0 eV (a metal, no gap).", "Measured on Y (phase not stated): band gap 0 eV (metallic, no gap).", "Measured on Y (P63/mmc): cohesive energy 103 kcal/mol (298 K).", "Measured on Y (P63/mmc): cohesive energy 422 kJ/mol, or 4.37 eV per atom (sublimation enthalpy).", "Measured on Y (P63/mmc): cohesive energy 4.4 eV per atom.", "Measured on Y (hcp, P63/mmc): density 4.469 g/cm³ (300 K).", "Measured on Y (P63/mmc): density 4.48 g/cm³.", "Measured on Y (hcp, P63/mmc): density 4.48 g/cm³ (293 K).", "Measured on Y (P63/mmc): volume 33.01 Å³/atom (diffraction).", "Measured on Y (P63/mmc): volume 33.18 Å³/atom (diffraction).", "Measured on Y (P63/mmc): volume 33.79 Å³/atom (diffraction)."], "structure": {"cell": {"a": 3.636, "c": 26.3}, "sites": [["Y", "3a", 0, 0, 0], ["Y", "6c", 0, 0, 0.2225]], "relaxed_in": "r²SCAN", "before_relaxation": {"source": "a calculated one from the Alexandria database", "space_group": "R-3m", "cell": {"a": 3.605, "c": 25.836}, "sites": [["Y", "3a", 0, 0, 0], ["Y", "6c", 0, 0, 0.2219]]}}, "notes_on_the_results": {"notes": ["The formation energy is relative to hcp Y (ferromagnetic in r²SCAN, unlike the real metal; the moments lower that metal by about 40 meV per Y atom).", "Another structure of this formula, a measured one (COD 9010984) in space group P6_3/mmc, lies 4 meV per atom below the crystal, which counts as a tie, and has nearly the same volume."]}, "run_times": {"relaxation_and_ground_state": ["The learned potential PET-MAD, first guess at the structure, which DFT may not use (3 atoms): 17 s on 4 vCPUs (AMD EPYC).", "r²SCAN single point, 9 runs: from 6 s (3 atoms, 100 k-points, spin-polarised) to 27 s (6 atoms, 196 k-points, spin-polarised, light settings) on 4 vCPUs (AMD EPYC), summing to 1.9 min.", "r²SCAN relaxation, 2 runs (3 atoms, 432 k-points, spin-polarised): 21 s (4 steps) and 26 s (5 steps) on 4 vCPUs (AMD EPYC).", "r²SCAN relaxation, 2 runs (3 atoms, 2,700 k-points, spin-polarised, 4 steps): 23 to 28 s each on 16 vCPUs (AMD EPYC).", "r²SCAN single point with band energies (3 atoms, 2,700 k-points, bands at 267 k-points, spin-polarised): 25 s on 16 vCPUs (AMD EPYC).", "Together these used 32 vCPU-minutes."]}}